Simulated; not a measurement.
{"formula": "MgZn4S5", "space_group": "P3m1", "property": "piezoelectric response", "method": {"name": "r²SCAN, from the Berry phases and stresses of strained cells, the Born charges and the vibrations at Γ, at 0 K", "program": "dft", "known_error": "In our tests of r²SCAN on three crystals like wurtzite, d₃₃ was 2 to 20% from the measured one, and a soft crystal's coefficients, or those whose electrons' and atoms' parts largely cancel, can be much further off."}, "notes": ["The coefficients are the independent ones of one domain, in Voigt's notation, with x along a and y in the plane of a and b. e is for a held strain, and d for a free crystal. Both change sign in the inverted crystal.", "The remaining notes are on the crystal's structure and ground state.", "The gap in r²SCAN is typically 20 to 30% too narrow, by our tests."], "caution": "Some of these results are doubtful; see the notes after them.", "values": {"largest_longitudinal_e_C_per_m2": 0.24, "largest_longitudinal_d_pC_per_N": 3.2, "largest_shear_d_pC_per_N": 6.6, "size_of_hydrostatic_d_pC_per_N": 0.5, "largest_longitudinal_g_mV_m_per_N": 44.2, "largest_thickness_coupling_k2_percent": 0.6, "largest_shear_thickness_coupling_k2_percent": 1.4, "largest_clamped_film_e31f_C_per_m2": 0.27, "largest_harvesting_figure_GPa": 1.0, "e_C_per_m2": {"e15": 0.16, "e22": 0.05, "e31": 0.16, "e33": -0.24}, "d_pC_per_N": {"d15": 6.4, "d22": 0.8, "d31": 1.6, "d33": -2.7}, "elastic_constants_GPa": {"C11": 118, "C12": 55.9, "C13": 44.4, "C33": 140, "C44": 24.9, "C14": -0.4}}, "structure": {"cell": {"a": 3.844, "c": 31.549}, "sites": [["Mg", "1a", 0, 0, 0], ["Mg", "1a", 0, 0, 0.2048], ["Zn", "1a", 0, 0, 0.4055], ["Zn", "1a", 0, 0, 0.6023], ["Zn", "1a", 0, 0, 0.7991], ["Zn", "1b", "1/3", "2/3", 0.1022], ["Zn", "1b", "1/3", "2/3", 0.3071], ["Zn", "1b", "1/3", "2/3", 0.5039], ["Zn", "1b", "1/3", "2/3", 0.7007], ["Zn", "1b", "1/3", "2/3", 0.8974], ["S", "1a", 0, 0, 0.1269], ["S", "1a", 0, 0, 0.3313], ["S", "1a", 0, 0, 0.5281], ["S", "1a", 0, 0, 0.725], ["S", "1a", 0, 0, 0.9221], ["S", "1b", "1/3", "2/3", 0.0283], ["S", "1b", "1/3", "2/3", 0.2331], ["S", "1b", "1/3", "2/3", 0.4297], ["S", "1b", "1/3", "2/3", 0.6266], ["S", "1b", "1/3", "2/3", 0.8233]], "relaxed_in": "r²SCAN", "starting_structure": "a calculated one from the Alexandria database"}, "ground_state": {"method": "r²SCAN", "program": "dft", "energy_above_hull_meV_per_atom": 18, "magnetic_order": "none"}, "notes_on_the_results": {"notes": ["The longitudinal e is largest in size along c, at −0.24 C/m². Of that, +0.66 comes from the electrons with the atoms held, and −0.90 from the atoms' shifts, to which the vibration at 286 cm⁻¹ (63% S, 25% Zn and 11% Mg, by kinetic energy) gives −0.69.", "A plate's most nearly longitudinal thickness vibration has a coupling k² of up to 0.6%, with the plate's normal along c. Along it, the static permittivity with the cell held is 8.2, and the stiffness against stretching is 140 GPa. A shear thickness vibration's k² is up to 1.4%, with the normal along (x, y, z) = (0.00, −1.00, 0.02). Its motion is along (x, y, z) = (0.00, 0.01, 1.00), with an e of 0.16 C/m² in size and a stiffness at zero field of 24.9 GPa. The static permittivity along that normal is 8.0.", "In a film that its substrate holds in the plane, the transverse coefficient e₃₁,f, which is the charge on its faces for a stretch in the plane, is up to 0.27 C/m² in size, with the film's normal along (x, y, z) = (0.00, 0.91, 0.41). With that normal, e₃₁,f is −0.27 C/m² for a stretch along (x, y, z) = (0.00, −0.41, 0.91), against −0.07 for one across that. Of the −0.27, +0.59 comes from the electrons with the atoms held, and −0.86 from the atoms' shifts. The harvesting figure e₃₁,f²/ε is up to 1.0 GPa, with the normal along (x, y, z) = (0.00, 0.91, 0.41), where the film's relative permittivity is 8.1.", "In size, the largest longitudinal d is 3.2 pC/N, along (x, y, z) = (0.00, 0.88, 0.47). The largest voltage coefficient g of a plate with electrodes on its faces, which is d over the free crystal's permittivity, both along its normal, is 44.2 mV m/N, along (x, y, z) = (0.00, 0.88, 0.47). The largest shear coefficient of any cut is 6.6 pC/N in size, with the field along a, and the shear in a plane that contains the field. The hydrostatic coefficient, which is the polarisation that an equal pressure on all sides gives, is 0.5 pC/N in size. For a field along the polar axis, in whichever sense gives the larger result, the least of the three principal strain coefficients is −1.6 pC/N.", "The electrons' and the atoms' parts largely cancel, so e and the figures that follow from it are rough."]}, "run_times": {"this_property": ["r²SCAN DFPT Γ-point phonons, permittivity and Born charges with their ground state (20 atoms, 49 k-points, further k-points of its own for the field's response): 2.1 min on 16 vCPUs (AMD EPYC).", "r²SCAN single point with Berry-phase polarisation, 5 runs (20 atoms, 49 k-points): 16 to 28 s each on 4 vCPUs (AMD EPYC), summing to 2.0 min.", "Together these used 42 vCPU-minutes."]}}